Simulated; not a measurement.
{"formula": "Ca3Rh7B2", "space_group": "R-3m", "property": "plasma frequency and Fermi velocity", "method": {"name": "r²SCAN", "program": "The DFT code and BoltzTraP2 26.3.1", "known_error": "In our tests on 28 metals, its plasma frequencies missed the measured ones by 13% in the median and were mostly too high, most of all in the magnets Fe and FeSn, at 1.7 and 2.6 times the measured."}, "notes": ["BoltzTraP2 interpolated the bands from 819 irreducible k-points. The sums over the Fermi surface are at 300 K, without spin–orbit coupling. The plasma frequency is Drude's, unscreened. All electrons are taken to have one mean free path λ, which isn't calculated. Correlations that make electrons heavier are left out."], "structure": {"cell": {"a": 5.394, "c": 22.228}, "sites": [["Ca", "3a", 0, 0, 0], ["Ca", "6c", 0, 0, 0.1421], ["Rh", "3b", 0, 0, 0.5], ["Rh", "18h", 0.1648, 0.8352, 0.4002], ["B", "6c", 0, 0, 0.333]], "relaxed_in": "r²SCAN", "starting_structure": "a calculated one from the Alexandria database"}, "values": {"plasma_frequency_eV": 3.51, "rms_fermi_velocity_1e5_m_per_s": 3.47, "resistivity_times_mean_free_path_1e-16_ohm_m2": 15.0, "lowest_plasma_frequency_eV": 3.02, "highest_plasma_frequency_eV": 4.32, "resistivity_times_mean_free_path_along_best_axis_1e-16_ohm_m2": 9.69, "resistivity_times_mean_free_path_along_worst_axis_1e-16_ohm_m2": 20.7}, "ground_state": {"method": "r²SCAN", "program": "dft", "energy_above_hull_meV_per_atom": 36, "magnetic_order": "none"}, "notes_on_the_results": {"notes": ["The plasma frequency is 3.02 eV in the ab plane and 4.32 along c, with a root mean square of 3.51. On their own k-mesh, these sums have 0.61 states per eV and atom at the Fermi level.", "The resistivity times λ is 20.7 × 10⁻¹⁶ Ω m² in the ab plane and 9.69 along c, with a harmonic mean of 15.0."]}, "run_times": {"this_property": ["r²SCAN single point with band energies (12 atoms, 256 k-points, bands at 58 k-points): 17 s on 4 vCPUs (AMD EPYC).", "r²SCAN single point with band energies, 6 runs (12 atoms, 256 k-points): from 10 s (bands at 132 k-points) to 26 s (bands at 819 k-points) on 16 vCPUs (AMD EPYC), summing to 1.8 min.", "BoltzTraP2, band interpolation and Boltzmann transport, 4 runs (12 atoms, 9 bands): from 5 s (58 irreducible k-points) to 10 s (819 irreducible k-points) on 4 vCPUs (AMD EPYC), summing to 26 s.", "Together these used 32 vCPU-minutes."]}}